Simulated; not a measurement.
{"formula": "CoSc2TiO6", "space_group": "R3", "property": "band gap", "method": {"name": "HSE06, without phonons or spin–orbit coupling", "program": "dft", "known_error": "In our tests on 44 magnetic insulators of 3d metals, HSE06 missed the measured gap, mostly an edge of absorption, by 0.7 eV on average, and was usually too wide."}, "notes": ["Whether the gap is direct is judged in the zone of the magnetic cell, which is twice as large as the crystal's primitive cell and folds its bands.", "Excitations within a partly filled d shell can absorb light far below this gap.", "The remaining notes are on the crystal's structure and ground state.", "r²SCAN+U can choose the wrong magnetic order, or give one to a crystal that really has none."], "values": {"band_gap_eV": 4.02, "gap_type": "direct", "least_direct_gap_eV": 4.02, "sizes_of_the_largest_moments_within_atomic_spheres_μB": {"Co": 2.58}}, "structure": {"cell": {"a": 5.218, "c": 14.017}, "sites": [["Co", "3a", 0, 0, 0], ["Sc", "3a", 0, 0, 0.2162], ["Sc", "3a", 0, 0, 0.7144], ["Ti", "3a", 0, 0, 0.5065], ["O", "9b", 0.0029, 0.7104, 0.6072], ["O", "9b", 0.0066, 0.3671, 0.7787]], "relaxed_in": "r²SCAN+U (U = 2.3 eV on Co and 1.4 eV on Ti)", "starting_structure": "a calculated one from the Alexandria database"}, "ground_state": {"method": "r²SCAN+U", "program": "dft", "energy_above_hull_meV_per_atom": 22, "band_gap_eV": 3.14, "magnetic_order": "antiferromagnetic"}, "run_times": {"this_property": ["HSE06 single point with band energies (20 atoms, 32 k-points, bands at 2 k-points, spin-polarised): 52 s on 16 vCPUs (AMD EPYC)."]}}